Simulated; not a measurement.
{"formula": "Na4USe5", "space_group": "I4/m", "property": "spin–orbit splittings at the band edges", "method": {"name": "r²SCAN with spin–orbit coupling", "program": "dft", "known_error": "In our tests on 11 semiconductors with no atom heavier than tellurium, r²SCAN's split-off energies were typically 5% under the measured ones (in Carrier and Wei, arXiv:cond-mat/0403409), while its gaps are usually too narrow, and its spin splittings have had only one test against measurement (Sakano et al., arXiv:1205.3005)."}, "notes": ["The bands, and so the gap, were made self-consistent with spin–orbit coupling, with no atom moved.", "The crystal has an inversion, which with time reversal keeps every level twofold, so no band's spins are split.", "Coordinates of k are in the reciprocal axes of the conventional cell.", "The remaining notes are on the crystal's structure and ground state.", "With spin–orbit coupling a gap in r²SCAN+rVV10 is usually too narrow, so it needn't be nearer the real one than the gap without."], "caution": "The crystal's structure or ground state is in some doubt; see the notes after the results.", "values": {"r²SCAN_gap_without_the_coupling_eV": 0.74, "r²SCAN_gap_with_the_coupling_eV": 0.54, "valence_top_at": "near k = (0.67, 0, 0)", "conduction_bottom_at": "zone-boundary point k = (0.5, 0.5, 0.5)", "valence_spin_splitting_meV": 0, "valence_spin_splitting_coefficient_α_eV_Å": 0, "conduction_spin_splitting_meV": 0, "conduction_spin_splitting_coefficient_α_eV_Å": 0}, "structure": {"cell": {"a": 9.263, "c": 5.737}, "sites": [["Na", "8h", 0.197, 0.4037, 0], ["U", "2a", 0, 0, 0], ["Se", "2b", 0, 0, 0.5], ["Se", "8h", 0.0877, 0.7276, 0]], "relaxed_in": "r²SCAN+rVV10", "starting_structure": "a calculated one from the Open Quantum Materials Database"}, "ground_state": {"method": "r²SCAN+rVV10", "program": "dft", "energy_above_hull_meV_per_atom": 52, "magnetic_order": "none"}, "notes_on_the_results": {"notes": ["Without the coupling, neither edge is a threefold level that lies clear of the other bands, so no split-off energy is given.", "The remaining notes are on the crystal's structure and ground state.", "At its size, the gap in r²SCAN+rVV10 is typically 20 to 40% too narrow, by our tests, and can be under half the real one."]}, "run_times": {"this_property": ["r²SCAN single point, 2 runs (10 atoms): 6 s (45 k-points) and 14 s (160 k-points) on 4 vCPUs (AMD EPYC).", "r²SCAN single point with band energies (10 atoms, 96 k-points, bands at 93 k-points): 9 s on 16 vCPUs (AMD EPYC).", "r²SCAN single point with band energies, 2 runs (10 atoms, 96 k-points): 15 s (bands at 43 k-points) and 15 s (bands at 26 k-points) on 4 vCPUs (AMD EPYC).", "r²SCAN+SOC single point with band energies (10 atoms, 81 k-points, with a search for the band edges over many further k-points): 13 s on 16 vCPUs (AMD EPYC).", "Together these used 9.2 vCPU-minutes."]}}